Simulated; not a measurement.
{"formula": "InAs", "space_group": "F-43m", "property": "a dopant's or impurity's charge states, levels and formation energy", "of": {"defect": "interstitial Mg"}, "series": ["Guests between the atoms in InAs (F-43m)", "Mg between the atoms in different crystals"], "results": {"r²SCAN+rVV10": {"method": {"name": "r²SCAN+rVV10 supercell at one k-point, searched from several starting structures in PBEsol, corrected for its size, and set against HSE06's band edges, with the energies of the states that are stable or nearly so from a larger supercell of 128 atoms at four k-points", "program": "VASP 6.6.1 for the supercells and the alignment of the band edges, and our DFT code for the host's permittivities, gap in HSE06 and competing phases, with our own scripts for the search, the relaxations and the size correction", "known_error": "As it's run here, against 10 measured levels of interstitials (all in Si or Ge), this method was 0.08 eV off on average, or 7% of the gap (18% at worst), where guessing mid-gap is 27% off. Any that it didn't find in the gap (2) count as at its edge. That passed our mark. For impurities of all sorts it missed our pass mark in Ge, since it lacked over a fifth of the levels and it often mistook the change from one guest to another: 29 levels were 24% of the gap off on average, and mostly too high. The tests of the method as it's run here weren't blind: the calculation, and our rules for which values count, were refined after results on those cases had been seen, though nothing was fitted to them. Formation energies were checked only for 8 interstitial 3d metals in Si, and were 0.43 eV (16%) from measured ones on average, and mostly too low.", "formation_energies": "They are VASP's, all lowered by 0.03 eV, which is our DFT code's difference from it on single points at a charge of +2, each with its own elements. That is because VASP's PAW files here are lighter."}, "values": {"host_band_gap_in_HSE06_eV": 0.43, "stable_charges": [2, 1, 0], "further_charges_may_be_stable": true, "transition_levels": [{"charges": "+2/+1", "rests_on": "a hydrogen-like model with r²SCAN's band mass", "above_valence_band_eV": 0.41, "below_conduction_band_eV": 0.01, "kind": "shallow donor"}, {"charges": "+1/0", "rests_on": "a hydrogen-like model with r²SCAN's band mass", "above_valence_band_eV": 0.42, "below_conduction_band_eV": 0.0, "kind": "shallow donor"}], "formation_energy_with_fermi_level_at_valence_band_top_eV": {"+2": -0.11, "+1": 0.3, "0": 0.73}, "formation_energy_with_fermi_level_in_mid_gap_eV": 0.32, "growth_for_these_energies": {"favours_the_defect": "most", "chemical_potentials_from_elements_at_0_K_eV": {"Mg": -0.82}, "in_equilibrium_with": ["elemental In", "solid Mg₃As₂ from the Materials Project"]}}, "bader_charges": {"method": "Bader's partition of r²SCAN+rVV10's density in our DFT code, on VASP's structures and spins, in units of e. They are usually much smaller than formal charges.", "by_the_cell's_charge": {"+2": {"guest": 1.63, "nearest_neighbours": [{"element": "In", "count": 6, "mean_charge": 0.81, "in_the_perfect_crystal": 0.84}, {"element": "As", "count": 4, "mean_charge": -1.08, "in_the_perfect_crystal": -0.84}]}}}, "second_code": {"method": "Our DFT code repeated the stable states in r²SCAN+rVV10 as single points on VASP's structures and spins, with its own PAW files and its own energies of the elements. It then searched each for a lower electronic state, with the spin free and the atoms held. The structures, the band edges, any change in a larger supercell and any hydrogen-like estimate are taken from the first calculation, so those aren't checked.", "formation_energy_from_the_elements_in_mid_gap": {"VASP_eV": -0.47, "dft_eV": -0.5, "difference_as_percent": -7.2}, "search_by_charge": {"+2": "It found no state more than 0.05 eV lower."}}}, "HSE06": {"method": {"name": "HSE06 supercell at one k-point, with the atoms relaxed from where r²SCAN+rVV10 left them after a search in PBEsol, and corrected for its size, with r²SCAN+rVV10's changes of energy in a larger supercell of 128 atoms at four k-points", "program": "Our DFT code, after the semilocal runs in VASP 6.6.1, with our own scripts for the search, the relaxations and the size correction", "known_error": "As it's run here, against 9 measured levels of interstitials (all in Si or Ge), this method was 0.13 eV off on average, or 12% of the gap (28% at worst), where guessing mid-gap is 26% off. Any that it didn't find in the gap (2) count as at its edge. That missed our pass mark, since it lacked over a fifth of the levels. It gave no value for 1 more. For impurities of all sorts it missed our pass mark in Ge, since it lacked over a fifth of the levels and it often mistook the change from one guest to another: 30 levels were 24% of the gap off on average, and mostly too high. The tests of the method as it's run here weren't blind: the calculation, and our rules for which values count, were refined after results on those cases had been seen, though nothing was fitted to them."}, "values": {"host_band_gap_eV": 0.43, "stable_charges": [2, 1, 0], "further_charges_may_be_stable": true, "transition_levels": [{"charges": "+2/+1", "rests_on": "a hydrogen-like model with r²SCAN's band mass", "above_valence_band_eV": 0.42, "below_conduction_band_eV": 0.01, "kind": "shallow donor"}, {"charges": "+1/0", "rests_on": "a hydrogen-like model with r²SCAN's band mass", "above_valence_band_eV": 0.43, "below_conduction_band_eV": 0.0, "kind": "shallow donor"}]}}, "DD-RSH-CAM": {"method": {"name": "DD-RSH-CAM supercell at one k-point, with the atoms relaxed from where r²SCAN+rVV10 left them after a search in PBEsol, and corrected for its size, with r²SCAN+rVV10's changes of energy in a larger supercell of 128 atoms at four k-points", "program": "Our DFT code, after the semilocal runs in VASP 6.6.1, with our own scripts for the search, the relaxations and the size correction", "known_error": "As it's run here, against 9 measured levels of interstitials (all in Si or Ge), this method was 0.23 eV off on average, or 20% of the gap (54% at worst), and mostly too high, where guessing mid-gap is 26% off. Any that it didn't find in the gap (2) count as at its edge. That missed our pass mark, since it lacked over a fifth of the levels. It gave no value for 1 more. For impurities of all sorts it missed our pass mark in Ge, since it lacked over a fifth of the levels and it often mistook the change from one guest to another: 30 levels were 23% of the gap off on average, and mostly too high. The tests of the method as it's run here weren't blind: the calculation, and our rules for which values count, were refined after results on those cases had been seen, though nothing was fitted to them."}, "values": {"host_band_gap_eV": 0.53, "stable_charges": [2, 1, 0], "further_charges_may_be_stable": true, "transition_levels": [{"charges": "+2/+1", "rests_on": "a hydrogen-like model with r²SCAN's band mass", "above_valence_band_eV": 0.52, "below_conduction_band_eV": 0.01, "kind": "shallow donor"}, {"charges": "+1/0", "rests_on": "a hydrogen-like model with r²SCAN's band mass", "above_valence_band_eV": 0.53, "below_conduction_band_eV": 0.0, "kind": "shallow donor"}]}}}, "agreement": "The functionals r²SCAN+rVV10, HSE06 and DD-RSH-CAM agree that this defect can turn positive (a donor level), and that it is stable at a charge of +2, +1 and 0. A level counts here however deep it is, and needn't dope the crystal. Further charges may be stable in each. Of the levels that can be compared, (+2/+1) differs most: r²SCAN+rVV10, HSE06 and DD-RSH-CAM make it shallow by the same hydrogen-like model, and differ by 3% of the gap. These results aren't independent: the hybrids start from r²SCAN+rVV10's structures and spins, or from each other's, and try no other charge, and r²SCAN+rVV10 takes HSE06's band edges.", "formation_energy_from_the_elements_in_mid_gap": {"about": "The guest comes from its element at 0 K, and any atom that it replaces returns to its own, so no compound limits their chemical potentials. The Fermi level is in the middle of HSE06's gap, and each method has its own lowest charge there. The elements have r²SCAN's structures and magnetic orders in each method, but for weak moments and moves worth under 0.05 eV, and any change that r²SCAN found in a larger supercell is added in each. Unless it's noted otherwise, the r²SCAN and rev-vdW-DF2 values are VASP's, shifted by our DFT code's difference from it on single points in r²SCAN. The HSE06 value comes from the same code and supercells as its levels, with no dispersion forces. The rev-vdW-DF2 value comes from single points in VASP on r²SCAN's structures and spins, at each charge within 0.5 eV of the lowest in r²SCAN. HSE06's and rev-vdW-DF2's formation energies haven't been checked against measurements.", "r²SCAN+rVV10": {"program": "VASP, shifted towards our DFT code", "charge": 2, "energy_eV": -0.5}, "HSE06": {"program": "our DFT code", "charge": 2, "energy_eV": -0.44, "by_charge_with_fermi_level_at_valence_band_top_eV": {"+2": -0.87}}, "rev-vdW-DF2": {"program": "VASP, shifted towards our DFT code", "charge": 2, "energy_eV": -0.39}, "agreement": {"on_the_sign": "they agree", "spread_eV": 0.11, "spread_as_percent_of_the_mean_size": 25}}, "explaining_quantities": {"about": "These are for the first supercell, and the charges that came out stable, except those whose energy is only an estimate. Each functional relaxes from the last one's structure, and stops once it's predicted to gain under 8 meV more (16 in r²SCAN, after its first step), so distances may be a few hundredths of an Å off its own minimum, or still the last one's. One k-point can split bonds that should be equal, by as much as 6% for a soft centre in a narrow gap, and so a splitting of that size doesn't show a real distortion. A guest's move off its site may be false too. Orbitals are Kohn–Sham ones at the supercell's one k-point, which misses the band edges, and count from that functional's own valence-band top with no correction for the cell's charge, so they aren't transition levels. The nearest atoms needn't all be bonded.", "host_band_edges_on_r²SCAN+rVV10's_structure_with_the_mean_potentials_aligned": {"r²SCAN+rVV10": {"valence_band_top_eV": 0.0, "conduction_band_bottom_eV": 0.13}, "HSE06": {"valence_band_top_eV": -0.16, "conduction_band_bottom_eV": 0.26}}, "host_static_permittivity_in_HSE06_principal_values": [14.7, 14.7, 14.7], "r²SCAN+rVV10": {"moments_and_shares": "within VASP's atomic spheres", "by_charge": {"+2": {"no_atom_moved_in_this_functional": true, "nearest_atoms_Å": {"As": [2.63, 2.64, 2.65, 2.66], "In": [3.15, 3.16, 3.17, 3.17, 3.17, 3.18]}, "largest_move_of_a_host_atom_Å": 0.13, "the_cell's_moment_μB": 0, "highest_filled_orbital": {"eV": -0.17, "percent_on_the_guest": 0}, "lowest_empty_orbital": {"eV": 1.38, "percent_on_the_guest": 4}}}}, "HSE06": {"moments_and_shares": "Hirshfeld's and Voronoi's, in our DFT code", "by_charge": {"+2": {"no_atom_moved_in_this_functional": true, "nearest_atoms_Å": {"As": [2.63, 2.64, 2.65, 2.66], "In": [3.15, 3.16, 3.17, 3.17, 3.17, 3.18]}, "largest_move_of_a_host_atom_Å": 0.13, "the_cell's_moment_μB": 0, "highest_filled_orbital": {"eV": -0.23, "percent_on_the_guest": 0}, "lowest_empty_orbital": {"eV": 1.76, "percent_on_the_guest": 10}}}}, "DD-RSH-CAM": {"moments_and_shares": "Hirshfeld's and Voronoi's, in our DFT code", "by_charge": {"+2": {"no_atom_moved_in_this_functional": true, "nearest_atoms_Å": {"As": [2.63, 2.64, 2.65, 2.66], "In": [3.15, 3.16, 3.17, 3.17, 3.17, 3.18]}, "largest_move_of_a_host_atom_Å": 0.13, "the_cell's_moment_μB": 0, "highest_filled_orbital": {"eV": -0.22, "percent_on_the_guest": 0}, "lowest_empty_orbital": {"eV": 1.8, "percent_on_the_guest": 12}}}}}, "structure": {"host": {"relaxed_in": "r²SCAN+rVV10", "relaxed_by": "our DFT code", "cell": {"a": 6.082}, "sites": [["In", "4a", 0, 0, 0], ["As", "4c", 0.25, 0.25, 0.25]], "starting_structure": "a measured one from the Crystallography Open Database"}, "defect_in_r²SCAN+rVV10": {"supercell_vectors_Å": [[9.123, 0.0, -9.123], [0.0, 9.123, -9.123], [9.123, 9.123, 0.0]], "the_16_nearest_atoms_from_the_guest_by_charge_Å": {"+2": [["As", -1.53, 1.51, 1.52], ["As", 1.53, 1.5, -1.54], ["As", 1.52, -1.55, 1.52], ["As", -1.53, -1.55, -1.53], ["In", 0.01, 3.15, -0.01], ["In", -3.16, -0.01, 0.0], ["In", 0.0, -0.01, 3.17], ["In", 3.17, -0.01, 0.0], ["In", 0.0, -0.01, -3.17], ["In", 0.0, -3.18, 0.0], ["As", 1.55, 4.56, 1.54], ["As", -1.55, 4.56, -1.55], ["As", 1.55, 1.53, 4.58], ["As", 4.58, 1.53, 1.55], ["As", -4.58, -1.56, 1.54], ["As", -4.59, 1.52, -1.55]]}}}, "notes": {"on all the methods": ["Charges from +2 to 0 were calculated, in a supercell of 54 atoms whose images lie 12.9 Å apart. There, at one mean-value k-point, away from Γ, VASP relaxed 23 defect structures with PBEsol, and then, with r²SCAN+rVV10, the best at each charge that the defect held. A relaxation stops, often at its first step in the second functional, once it is predicted to gain under 4 meV more in the first or 8 meV in the second (16 after its first step), and that gain is counted. One that runs out of steps may have up to 50 meV left. The size correction (after Kumagai and Oba) uses a static permittivity of 14.7, from our DFT code's perturbation theory with HSE06. Of the structures in PBEsol, 12 began from random places, at a charge of +2. Where PBEsol left other forms near the best there, the lowest few were relaxed in r²SCAN+rVV10 too. Last, two in PBEsol began from the best structure of a nearby charge. That stage found no clearly lower state that is counted. Since the first supercell's size can decide between close structures, one more of them, at a charge of +2, was relaxed in r²SCAN+rVV10 in a larger one too. No clearly lower state came of that.", "At a charge of +2, it has 4 As at 2.63 to 2.66 Å and 6 In at 3.17 Å.", "No run was made at a negative charge, since the search stops where PBEsol shows no level of the defect's own for more electrons, so such a state isn't ruled out.", "Only its likeliest places and some random ones were calculated, so a lower one may have been missed.", "A guest that takes a host atom's site, and leaves that atom between the others, can count as this defect too, but the search often misses such forms. The values aren't compared with those of the two as separate defects, which may cost less.", "With so narrow a gap in r²SCAN the bands are far from parabolic, so the band mass is rough, and so is a shallow level's depth.", "Only the nearest neighbours are listed, so longer bonds may be left out.", "Every value leaves out spin–orbit coupling, which in r²SCAN+rVV10 narrows the host's gap by 0.11 eV (80%).", "The host was relaxed with its symmetry kept. On a coarser k-mesh that both codes took, VASP's gap with the supercell's PAW files differs from our DFT code's in HSE06 by −0.006 eV (−1.5%), and in DD-RSH-CAM by −0.042 eV (−7.8%). The conduction-band bottom is set by our DFT code's gap, so depths below it from VASP's cells would change by as much against VASP's own.", "DD-RSH-CAM's share of exact exchange comes from the electronic permittivity in HSE06, since r²SCAN nearly closes the gap, and wasn't made self-consistent. Fitted to the screening in the random-phase approximation on r²SCAN's bands, its inverse range is 1.17 Å⁻¹.", "Spin–orbit coupling closes the host's gap in r²SCAN, or nearly does, and may invert its bands, so that gap's change may understate how far the edges move.", "The search can still miss a lower structure. In 91 settled defects of a random sample, twelve further random starting structures at each charge that they held lowered the least energy at some Fermi level by over 0.1 eV in 11, in r²SCAN's first supercell. The median of those falls was 0.4 eV (17% of the gap), and the largest 1.9 eV. Counting unstable charges too, 27 of 424 states fell by over 0.1 eV. This record's values include no such further random structures.", "To scale any error here, 0.1 eV is 23% of this crystal's gap in HSE06. The tests and other runs of ours that the methods' notes cite mostly used earlier builds of the programs."], "on r²SCAN+rVV10": ["Aligned by the mean electrostatic potential, HSE06's valence-band top lies 0.16 eV below r²SCAN+rVV10's, and its conduction-band bottom 0.14 eV above r²SCAN+rVV10's, whose gap is 0.13 eV with the supercell's settings. Unless it is said below, a deep level stays put while those edges move, so its depth changes by that edge's shift.", "With r²SCAN+rVV10, VASP also relaxed the states that are stable or nearly so in a larger supercell, of 128 atoms whose images lie 17.2 Å apart, and corrected them likewise. That changed their energies by −0.03 eV at +2. In that cell they and the perfect crystal were last relaxed with four k-points in place of one, which by itself changed their energies by up to 0.01 eV. The results include those changes, while the structures are the first cell's. Any other charge takes the change of the nearest one that was repeated. Counting from the valence-band top, the first cell alone gave (+2/+1) shallow, about 0.012 eV from the conduction-band bottom by a hydrogen-like model; (+1/0) shallow, under 0.01 eV from the conduction-band bottom by a hydrogen-like model.", "The level (+2/+1) is shallow: no deeper state of its electron was found by a search that began in PBEsol, and a hydrogen-like model with a calculated band mass of 0.046 free-electron masses binds it by roughly 0.012 eV. The level (+1/0) is shallow: no deeper state of its electron was found by a search that began in PBEsol, and a hydrogen-like model with a calculated band mass of 0.046 free-electron masses binds it by under 0.01 eV.", "From its element at 0 K, whatever else that would form, it costs 0.82 eV less.", "With the Fermi level less than 0.06 eV above the valence-band top its energy is below zero, so it would form until it had pushed the Fermi level back.", "The chemical potentials rest on energies at 0 K in r²SCAN+rVV10, by our DFT code, of the elements, the host and any competing phases, each relaxed within its symmetry and searched for lower magnetic states in small cells. Those phases were picked from lists of known and predicted crystals by earlier calculations and learned potentials' estimates, so one may have been missed. Unmeasured cells that seem to be only the host with a little of the guest weren't counted."], "on HSE06": ["Our DFT code then relaxed the perfect cell and four of the defect's structures in HSE06, on the same lattice but without dispersion forces. The perfect cell's atoms hardly moved. The valence-band top is the perfect cell's highest level, moved by HSE06's step from its k-point to the true top, and the gap of 0.4 eV is HSE06's by our DFT code.", "At each structure's end our DFT code searched for a lower electronic state, with the net spin free. The atoms were held in that search, so it can miss a state that is lower only once they have moved. For the states that count it found none more than 0.03 eV lower.", "With r²SCAN+rVV10, VASP also relaxed the states that are stable or nearly so in a larger supercell, of 128 atoms whose images lie 17.2 Å apart, and corrected them likewise. That changed their energies by −0.03 eV at +2. In that cell they and the perfect crystal were last relaxed with four k-points in place of one, which by itself changed their energies by up to 0.01 eV. HSE06 wasn't run in that cell, and its energies at those charges are given the same changes. Any other charge takes the change of the nearest one that was repeated.", "As the Fermi level rises through the gap, the defect's charge goes from +2 to +1, then 0. (+2/+1) is shallow: no deeper state of its electron was found, and a hydrogen-like model with a calculated band mass of 0.046 free-electron masses binds it by roughly 0.012 eV. (+1/0) is shallow: no deeper state of its electron was found, and a hydrogen-like model with a calculated band mass of 0.046 free-electron masses binds it by under 0.01 eV. No negative state was found to be stable in the gap.", "Counting from the valence-band top, the study from r²SCAN+rVV10's energies, in the same gap, has (+2/+1) shallow, about 0.012 eV from the conduction-band bottom by a hydrogen-like model; (+1/0) shallow, under 0.01 eV from the conduction-band bottom by a hydrogen-like model.", "The defect's own relaxation in HSE06 gained 0.00 eV at +2, 0.01 eV at +1 and 0.01 eV at 0.", "These further numbers aren't settled. Another state at a charge of +1 isn't counted, since some of the charge is in a band. If it is counted, then by HSE06's own states, at +2, +1 and 0, (+2/+1) lies 0.92 eV inside the conduction band. The energy of so spread an electron depends on the cell. At its one k-point, the perfect crystal's lowest empty level lies 1.51 eV above the conduction-band bottom, and the electron gains up to 0.09 eV by exchange with itself.", "A shallow level's depth isn't the hybrid's own, since the model takes the mass and permittivity that the study in r²SCAN used."], "on DD-RSH-CAM": ["Our DFT code then relaxed the perfect cell and four of the defect's structures in DD-RSH-CAM, on the same lattice but without dispersion forces. The perfect cell's atoms hardly moved. The valence-band top is the perfect cell's highest level, moved by DD-RSH-CAM's step from its k-point to the true top, and the gap of 0.5 eV is DD-RSH-CAM's by our DFT code. DD-RSH-CAM's share of exact exchange falls from 100% at short range to 8% at long range, which is the inverse of the crystal's electronic permittivity, and is half way between at 0.4 Å.", "At each structure's end our DFT code searched for a lower electronic state, with the net spin free. The atoms were held in that search, so it can miss a state that is lower only once they have moved. For the states that count it found none more than 0.03 eV lower.", "With r²SCAN+rVV10, VASP also relaxed the states that are stable or nearly so in a larger supercell, of 128 atoms whose images lie 17.2 Å apart, and corrected them likewise. That changed their energies by −0.03 eV at +2. In that cell they and the perfect crystal were last relaxed with four k-points in place of one, which by itself changed their energies by up to 0.01 eV. DD-RSH-CAM wasn't run in that cell, and its energies at those charges are given the same changes. Any other charge takes the change of the nearest one that was repeated.", "As the Fermi level rises through the gap, the defect's charge goes from +2 to +1, then 0. (+2/+1) is shallow: no deeper state of its electron was found, and a hydrogen-like model with a calculated band mass of 0.046 free-electron masses binds it by roughly 0.012 eV. (+1/0) is shallow: no deeper state of its electron was found, and a hydrogen-like model with a calculated band mass of 0.046 free-electron masses binds it by under 0.01 eV. No negative state was found to be stable in the gap.", "Counting from the valence-band top, the study from r²SCAN+rVV10's energies, in HSE06's gap of 0.4 eV, has (+2/+1) shallow, about 0.012 eV from the conduction-band bottom by a hydrogen-like model; (+1/0) shallow, under 0.01 eV from the conduction-band bottom by a hydrogen-like model.", "The defect's own relaxation in DD-RSH-CAM gained 0.00 eV at +2, 0.01 eV at +1 and 0.02 eV at 0.", "These further numbers aren't settled. Another state at a charge of +1 isn't counted, since some of the charge is in a band. If it is counted, then by DD-RSH-CAM's own states, at +2, +1 and 0, (+2/+1) lies 0.83 eV inside the conduction band. The energy of so spread an electron depends on the cell. At its one k-point, the perfect crystal's lowest empty level lies 1.49 eV above the conduction-band bottom, and the electron gains up to 0.14 eV by exchange with itself.", "A shallow level's depth isn't the hybrid's own, since the model takes the mass and permittivity that the study in r²SCAN used."]}, "run_times": ["HSE06 single point, with a search for lower states, in our DFT code (54 atoms): 202 s on 8 vCPUs (AMD EPYC).", "HSE06 relaxation, with a search for lower states, in our DFT code (54 atoms): 110 s on 8 vCPUs (AMD EPYC).", "HSE06 band edges of the host in our DFT code (2 atoms): 5 s on 16 vCPUs (AMD EPYC).", "HSE06 relaxation, with a search for lower states, in our DFT code, 4 runs (55 atoms): 14 to 28 s each on one H200.", "DD-RSH-CAM single point, with a search for lower states, in our DFT code (54 atoms): 654 s on 8 vCPUs (Intel Xeon).", "DD-RSH-CAM relaxation, with a search for lower states, in our DFT code (54 atoms): 127 s on 8 vCPUs (AMD EPYC).", "DD-RSH-CAM band edges of the host in our DFT code (2 atoms): 8 s on 16 vCPUs (AMD EPYC).", "DD-RSH-CAM relaxation, with a search for lower states, in our DFT code, 4 runs (55 atoms): 19 to 31 s each on one H200.", "HSE06 single point of a reference in our DFT code (2 atoms): 17 s on 8 vCPUs (AMD EPYC).", "r²SCAN+rVV10 single point, with a search for lower states, in our DFT code, 2 runs (54 to 55 atoms): 123 to 127 s each on 8 vCPUs (Intel Xeon).", "r²SCAN+rVV10 single point of a reference in our DFT code (2 atoms): 4 s on 8 vCPUs (AMD EPYC)."]}